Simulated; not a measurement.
{"formula": "RbCuMnBr6", "space_group": "C2", "property": "refractive index and optical absorption", "method": {"name": "r²SCAN+U+rVV10 by independent particles, moved to HSE06's gap, without excitons, local fields, phonons or spin–orbit coupling", "program": "dft", "known_error": "We have no test on magnets, and in our tests on 54 other crystals with direct gaps over 1.2 eV, it missed the refractive index measured below the gap by 3% on average."}, "notes": ["HSE06 can hold up moments and open a false gap in a compound that is really a metal, as many with one d electron or a mixed valence are.", "The onsets share the error of HSE06's gap. In our tests on 44 magnetic insulators of 3d metals, HSE06 missed the measured gap, mostly an edge of absorption, by 0.7 eV on average, and was usually too wide.", "The remaining notes are on the crystal's structure and ground state.", "r²SCAN binds monovalent Cu in halides too weakly against divalent Cu and the metal, by 0.3 to 0.5 eV for each Cu atom in our tests against measurement. So it makes the real CuCl, CuBr and CuI unstable, and halides with less Cu too stable.", "r²SCAN+U+rVV10 can choose the wrong magnetic order, or give one to a crystal that really has none."], "caution": "Some of these results are doubtful; see the notes after them.", "values": {"refractive_index_at_long_wavelengths": 2.22, "electronic_permittivity": 4.93, "refractive_index_at_589_nm": 2.08, "refractive_index_at_589_nm_by_polarisation": {"at 26° from a": 1.59, "at 33° from c": 2.2, "at 3° from b": 2.38}, "birefringence_at_long_wavelengths": 0.814, "birefringence_at_589_nm": 0.792, "abbe_number": null, "onset_of_direct_absorption_at_1_per_μm_eV": 1.4, "onset_above_band_gap_eV": 0.09, "onset_of_direct_absorption_at_10_per_μm_eV": 1.41, "direct_absorption_at_589_nm_per_μm": 11, "efficiency_of_an_ideal_solar_cell_0.5_μm_thick_by_direct_absorption_percent": 30.1}, "structure": {"cell": {"a": 7.252, "b": 10.765, "c": 7.51, "beta": 97.16}, "sites": [["Rb", "2a", 0, 0, 0], ["Cu", "2b", 0, 0.6988, 0.5], ["Mn", "2b", 0, 0.3532, 0.5], ["Br", "4c", 0.1193, 0.5316, 0.7011], ["Br", "4c", 0.1702, 0.209, 0.716], ["Br", "4c", 0.1853, 0.8459, 0.6811]], "relaxed_in": "r²SCAN+U+rVV10 (U = 1.7 eV on Mn)", "starting_structure": "a calculated one from the Alexandria database"}, "ground_state": {"method": "r²SCAN+U+rVV10", "program": "dft", "energy_above_hull_meV_per_atom": 83, "magnetic_order": "antiferromagnetic", "kind_of_order_is_decided_in_this_method": false}, "notes_on_the_results": {"notes": ["Every transition is moved up by 0.90 eV, which makes the least direct gap 1.40 eV, as in HSE06. The band gap in HSE06 is 1.30 eV, and without phonons nothing is absorbed between the two.", "The transition across r²SCAN+U+rVV10's least direct gap is weak: its Kane energy 2|p|²/m is 0.03 eV, as a mean over polarisations. No transition at that point up to 3.0 eV higher has a mean Kane energy of 1 eV. But absorption is strong just above that gap, so the transition across the least direct gap doesn't describe the edge.", "Some polarisation reaches 1 per μm at 1.40 eV, and at 1.50 eV all of them do, a spread of 0.10 eV. The first polarisation lies along b and the last at 14° from c, 90° apart.", "Up to 8 eV, the mean ε₂, smoothed by 0.1 eV, has 5 peaks, of which the lowest in energy and the most prominent are 3.8 at 1.5 eV, 3.8 at 1.9 eV, 3.6 at 3.2 eV and 1.9 at 4.5 eV.", "Light of 589 nm lies above the direct gap, so the index there is the real part of a complex one, which we haven't tested and which can change fast with the wavelength. The mean index doesn't rise from 656 nm to 486, where it is 2.80 and 1.93, so it has no Abbe number.", "Sunlight (AM1.5G) offers 35.7 mA/cm² above the band gap of 1.30 eV, of which a film 500 nm thick on a mirror, with no reflection at its front, absorbs 32.5 by direct transitions. With only the radiative loss of a perfect absorber with that gap, a film's efficiency would be 30.1%. That is as uncertain as the absorption near the edge.", "The shift exceeds the gap that it corrects, so the strength of the absorption near the edge is uncertain. Where that absorption is strong, the index is uncertain too, even at long wavelengths. In a magnet one shift for all transitions is crude, and those within an ion's own shell, which colour many such crystals, are missing.", "The remaining notes are on the crystal's structure and ground state.", "The crystal's relaxation began in space group P1 with 9 atoms in the primitive cell, and ended within 0.03 Å of the higher symmetry of space group C2.", "Started from a learned potential's guess instead, DFT relaxes the crystal into another form, with space group P1 and 28.97 Å³ per atom, which is 6 meV per atom lower, and which the energy above the hull doesn't count.", "The magnetic order is undecided, since the lowest states are too close to rank with confidence.", "The crystal has moments on Cu, which has no U, and in our tests on such compounds the gap in r²SCAN+U+rVV10 was typically a third of HSE06's."]}, "run_times": {"this_property": ["HSE06 single point with band energies (18 atoms, 12 k-points, bands at 7 k-points, spin-polarised): 2.1 min on 16 vCPUs (Intel Xeon).", "r²SCAN+U+rVV10 single point with independent-particle optics (18 atoms, 72 k-points, 36-point k-mesh for the optics, 196 bands, k·p interpolation between the k-points, spin-polarised): 3.1 min on 16 vCPUs (Intel Xeon).", "r²SCAN+U+rVV10 single point with independent-particle optics (18 atoms, 72 k-points, 1 k-point for the optics, 34 empty bands, spin-polarised): 2.4 min on 16 vCPUs (Intel Xeon).", "Together these used 2.0 vCPU-hours."]}}